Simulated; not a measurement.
{"formula": "Cd0.875Rh0.125Se", "space_group": "P6_3mc", "property": "random alloy", "of": {"alloy": "Cd1-xRhxSe", "x": 0.125}, "method": {"name": "r²SCAN+rVV10 on a special quasirandom cell of 64 atoms, at 0 K and without the entropy of mixing; the gap is HSE06's without spin–orbit coupling, from that cell's highest filled level to its lowest empty one", "program": "The DFT code, and icet 4.0 for the arrangement", "known_error": "In our one test on a magnet of a 4d or 5d metal HSE06's gap was about 2 eV wider than the measured one, and in 44 magnetic insulators of 3d metals it missed by 0.7 eV on average."}, "notes": ["The gap is that of one small arrangement, whose outermost levels may lie on a few atoms, so it can differ in a larger cell.", "Without a U, r²SCAN's gap in a compound with moments on an open d shell can be several times too narrow, or missing.", "HSE06 can hold up the moments of an open d shell, and open a false gap in a compound that is really a metal, or make a real gap far too wide.", "Spin–orbit coupling is left out, though it is strong on Rh, and can change or remove the moments, and with them the order and any gap.", "The cell holds only 4 Rh atoms, so it is a rough stand-in for a random alloy.", "The distances are means over each shared site's 4 nearest atoms.", "The formation energy is relative to hcp Cd, fcc Rh and trigonal Se."], "caution": "Some of these results are doubtful; see the notes after them.", "structure": {"cell": {"a": 4.261, "c": 6.945}, "sites": [[{"Cd": 0.875, "Rh": 0.125}, "2b", "1/3", "2/3", 0], ["Se", "2b", "1/3", "2/3", 0.3759]], "relaxed_in": "r²SCAN+rVV10", "starting_structure": "one between the relaxed CdSe and RhSe, both begun in the structure of CdSe, which is a measured one from the Crystallography Open Database"}, "values": {"band_gap_eV": 0.8, "mixing_energy_meV_per_atom": 73.6, "interaction_parameter_eV_per_shared_site": 1.346, "formation_energy_eV_per_atom": -0.58, "net_spin_moment_μB_per_atom": 0.09, "mean_sizes_of_spin_moments_in_atomic_spheres_μB": {"Rh": 0.86}, "density_g_per_cm3": 5.79, "volume_Å3_per_atom": 27.27, "volume_above_vegards_law_percent": 0.2, "mean_nearest_neighbour_distances_Å": {"Cd–Se": 2.64, "Rh–Se": 2.47}}, "ground_state": {"method": "r²SCAN+rVV10", "program": "dft", "energy_above_hull_meV_per_atom": 109}, "notes_on_the_results": {"notes": ["Those differ slightly, which adds to the error of any difference between the runs, and can by itself fail a check.", "RhSe keeps this space group, but differs much from CdSe in its atoms' places or its cell's shape, and the mixing energy and Vegard's law are taken from that form.", "By a learned potential, RhSe would distort in this structure and gain 93 meV per atom. Its energy and volume leave that out, while the alloy's cell was free to distort, so the mixing energy may be too low, and the departure from Vegard's law may be the distortion's.", "Among measured and predicted phases the hull is of CdSe (P6_3mc), Rh2Se3 (Pbcn) and Rh, and lies 35 meV per atom below those end members.", "Neither end member was found to have moments, and the cell was started with parallel spins on Rh. Another cell, which was started without spin, gave a mixing energy of 75.0 meV per atom, at x = 0.125. No other start was tried, so a lower state may exist.", "Two Rh atoms in the cell lie only 2.86 Å apart, against 3.87 for the nearest two of Cd, so its values may be those of bonded pairs.", "The structure is the supercell's average, in CdSe's symmetry, and the atoms lie up to 0.73 Å from its sites. A learned potential took the relaxation's first steps, and DFT finished it."]}, "run_times": {"this_property": ["r²SCAN+rVV10 single point, 2 runs (4 atoms): 6 s (486 k-points) and 10 s (108 k-points, spin-polarised) on 4 vCPUs (AMD EPYC).", "r²SCAN+rVV10 relaxation (4 atoms, 108 k-points, 5 steps): 6 s on 4 vCPUs (AMD EPYC 9R45).", "r²SCAN+rVV10 single point with band energies, 2 runs (4 atoms, 108 k-points): 7 s (bands at 3 k-points) and 12 s (bands at 64 k-points) on 4 vCPUs (Intel Xeon).", "The learned potential PET-MAD, first guess at the structure, which DFT may not use (4 atoms): 10 s on 4 vCPUs (AMD EPYC).", "r²SCAN+rVV10 single point, 11 runs: from 5 s (4 atoms, 500 k-points, light settings) to 17 s (8 atoms, 250 k-points, spin-polarised, light settings) on 4 vCPUs (Intel Xeon), summing to 2.1 min.", "r²SCAN+rVV10 single point, 2 runs (64 atoms, 4×4×4 k-mesh): 3.4 min and 10 min (spin-polarised) on 16 vCPUs (AMD EPYC).", "r²SCAN+rVV10 relaxation, 4 runs (4 atoms): from 13 s (256 k-points, 3 steps) to 49 s (196 k-points, spin-polarised, 13 steps) on 4 vCPUs (Intel Xeon), summing to 2.4 min.", "r²SCAN+rVV10 relaxation, 3 runs: from 17 s (4 atoms, 3,267 k-points, 8 steps) to 14 min (64 atoms, 3×3×3 k-mesh, spin-polarised, 4 steps) on 16 vCPUs, summing to 25 min.", "r²SCAN+rVV10 single point with band energies (4 atoms, 720 k-points, bands at 224 k-points): 22 s on 4 vCPUs (Intel Xeon).", "r²SCAN+rVV10 single point with band energies, 4 runs (64 atoms, 4×4×4 k-mesh, spin-polarised): from 20 min (bands at 15 k-points) to 36 min (bands at 31 k-points) on 16 vCPUs (Intel Xeon), summing to 1.8 h.", "The learned potential PET-OMat, relaxations of the shaken end members, with the choice of their supercell (64 atoms): 86 s on 4 vCPUs (AMD EPYC).", "icet and the learned potential PET-OMat, search for a special quasirandom structure, and its relaxation to start DFT from (64 atoms): 56 s on 4 vCPUs (AMD EPYC).", "r²SCAN+rVV10 relaxation, unconverged, 3 runs (64 atoms, 3×3×3 k-mesh): from 17 min (7 steps) to 39 min (spin-polarised, 6 steps) on 16 vCPUs (Intel Xeon), summing to 91 min.", "HSE06 single point with band energies (64 atoms, 4 k-points, bands at 2 k-points, spin-polarised): 2.0 h on 32 vCPUs (Intel Xeon).", "PBEsol+U single point, 6 runs (64 atoms, 4 k-points, spin-polarised): 25 s to 3.0 min each on 16 vCPUs, summing to 7.6 min.", "PBEsol+U search for the lowest filling of the orbitals (64 atoms, 4 k-points, spin-polarised, light settings): 19 min on 16 vCPUs (Intel Xeon).", "HSE06 single point with band energies (64 atoms, 4 k-points, bands at 2 k-points, spin-polarised): 10 min on 32 vCPUs (Intel Xeon).", "Together these used 140 vCPU-hours.", "Its runs, timed or not, include those on its pure end members."]}}